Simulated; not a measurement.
{"formula": "AgCuHgSiS4", "space_group": "I-4", "property": "Seebeck coefficient against doping and temperature", "of": {"carriers": "holes"}, "method": {"name": "Boltzmann equation at a constant relaxation time, on HSE06's bands with spin–orbit coupling", "program": "The DFT code and BoltzTraP2 26.3.1", "known_error": "In our tests on 16 doped crystals with gaps under 1 eV in r²SCAN, it missed 66 measured coefficients by 20 μV/K in the median, and nine in ten by under 70. Our tests had bands that were fitted to HSE06's levels at fewer k-points."}, "notes": ["Each mass is that of one parabolic band with as many holes and the same conductivity or Seebeck coefficient.", "The values without an axis are for grains of all orientations side by side.", "While one sign of carrier conducts, the coefficient depends on how the relaxation time changes with energy, and not on its length. The second set of values has scattering in proportion to the density of states, which in doped crystals missed measurements by more, nearly always falling short, and sometimes had the wrong sign.", "Doping only moves the Fermi level in the static crystal's bands, which is crude at 10²¹ per cm³. Phonon drag and polarons are left out, and whether the crystal can be so doped or so heated isn't calculated.", "The remaining notes are on the crystal's structure and ground state.", "r²SCAN puts Cu's and Ag's filled d levels too high, so such a compound's gap is typically 0.6 to 1.1 eV too narrow, and can close."], "caution": "Some of these results are doubtful; see the notes after them.", "values": {"net_doping_per_cm3": [1e+18, 1e+19, 1e+20, 1e+21], "seebeck_coefficient_microvolt_per_K": {"300 K": [635, 439, 262, 121], "600 K": [764, 566, 370, 187], "900 K": [810, 613, 415, 221]}, "seebeck_coefficient_with_scattering_by_density_of_states_microvolt_per_K": {"300 K": [480, 287, 125, 55], "600 K": [641, 444, 255, 111], "900 K": [664, 529, 334, 162]}, "seebeck_coefficient_by_axis_microvolt_per_K": {"a": {"300 K": [647, 452, 271, 120], "600 K": [766, 567, 371, 185], "900 K": [808, 611, 413, 218]}, "c": {"300 K": [605, 410, 239, 124], "600 K": [760, 562, 368, 192], "900 K": [817, 620, 422, 231]}}, "conductivity_over_relaxation_time_1e18_per_ohm_m_s": {"300 K": [0.025, 0.25, 2.4, 22], "600 K": [0.021, 0.21, 2.1, 19], "900 K": [0.018, 0.18, 1.7, 17]}, "conductivity_over_relaxation_time_by_axis_1e18_per_ohm_m_s": {"a": {"300 K": [0.026, 0.26, 2.6, 25], "600 K": [0.023, 0.23, 2.3, 21], "900 K": [0.019, 0.19, 1.9, 18]}, "c": {"300 K": [0.022, 0.22, 2.0, 16], "600 K": [0.016, 0.16, 1.6, 15], "900 K": [0.014, 0.14, 1.4, 13]}}, "undoped_seebeck_coefficient_microvolt_per_K": {"900 K": -565}, "undoped_seebeck_coefficient_with_scattering_by_density_of_states_microvolt_per_K": {"900 K": -782}, "undoped_seebeck_coefficient_by_axis_microvolt_per_K": {"a": {"900 K": -579}, "c": {"900 K": -518}}, "undoped_conductivity_over_relaxation_time_1e18_per_ohm_m_s": {"900 K": 0.0012}, "undoped_conductivity_over_relaxation_time_by_axis_1e18_per_ohm_m_s": {"a": {"900 K": 0.0013}, "c": {"900 K": 0.00082}}, "undoped_carriers_of_each_sign_per_cm3": {"900 K": 9300000000000000.0}, "fermi_level_below_the_valence_band_top_eV": {"300 K": [-0.1, -0.04, 0.03, 0.12], "600 K": [-0.3, -0.18, -0.06, 0.08], "900 K": [-0.52, -0.34, -0.16, 0.03]}, "conductivity_mass_in_electron_masses": {"300 K": [1.1, 1.1, 1.2, 1.3], "600 K": [1.4, 1.4, 1.4, 1.5], "900 K": [1.6, 1.6, 1.6, 1.7]}, "seebeck_mass_in_electron_masses": {"300 K": [3.0, 3.0, 3.5, 4.6], "600 K": [4.1, 4.1, 4.1, 4.3], "900 K": [3.9, 3.9, 3.9, 3.8]}, "highest_power_factor_over_relaxation_time_1e10_W_per_m_K2_s": {"300 K": 32, "600 K": 67, "900 K": 81}, "doping_at_that_power_factor_per_cm3": {"300 K": 1e+21, "600 K": 1e+21, "900 K": 1e+21}, "seebeck_coefficient_at_that_power_factor_microvolt_per_K": {"300 K": 121, "600 K": 187, "900 K": 221}, "gap_of_these_bands_eV": 1.46}, "structure": {"cell": {"a": 5.574, "c": 10.657}, "sites": [["Ag", "2a", 0, 0, 0], ["Cu", "2b", 0, 0, 0.5], ["Hg", "2c", 0, 0.5, 0.25], ["Si", "2d", 0, 0.5, 0.75], ["S", "8g", 0.197, 0.2662, 0.6277]], "relaxed_in": "r²SCAN", "starting_structure": "a calculated one from the Open Quantum Materials Database"}, "ground_state": {"method": "r²SCAN", "program": "dft", "energy_above_hull_meV_per_atom": 7, "magnetic_order": "none"}, "notes_on_the_results": {"notes": ["HSE06's levels were calculated at every k-point. A rough fit to them, from r²SCAN's bands, served only to choose the first of those k-points.", "The bands have a gap of 1.46 eV, against a gap of 0.59 eV in r²SCAN with spin–orbit coupling.", "Within 0.3 eV of their top, the valence bands have maxima at Γ (one valley), at Γ (one valley, 0.03 eV lower), at the zone-boundary point k = (0.5, 0.5, 0) (one valley, with one spin, 0.07 eV lower), at the zone-boundary point k = (0.5, 0.5, 0) (2 valleys, with one spin, 0.07 eV lower) and further off at other points. Here k is in the reciprocal axes of the conventional cell. Valleys with a barrier of under 15 meV between them count as one. Where the coupling parts the spins, a valley that is named for a point may lie beside it. Where two bands cross, the interpolation can make the crossing look like a valley.", "The sums count the calculated bands' states within 1.2 eV of the band edges, with BoltzTraP2's limit on the Fermi function's argument (fd._FD_XMAX) set to 60. For the second set, our script finds the mean squared velocity at each energy in bins of 0.005 meV, on up to eight randomly shifted k-meshes.", "BoltzTraP2 interpolated the bands from 362 k-points that symmetry leaves distinct, and misses further points near the edges by about 1 meV. As a check, the sums were repeated with those further points in the interpolation, with other random shifts. That changes the given tables of Seebeck coefficients and conductivities by 1% or less, with a coefficient's size taken as at least 86 μV/K and at most 500.", "At 900 K and light doping, the undoped crystal's own electrons and holes shrink the second set's values. Those values then hang on the gap.", "The undoped values hang on the gap, and the coefficient above all on the assumption that electrons and holes have the same relaxation time. At 900 K they hold only for a perfect crystal, since a real one's defects can outnumber so few carriers. At 300 and 600 K so few carriers cross the gap that they aren't given.", "The highest power factor is sought among the dopings of 10¹⁷ to 10²¹ per cm³ that give the coefficient the carriers' own sign, and leave the Fermi level within 0.5 eV of the gap. At 300, 600 and 900 K it is still rising at one of those limits."]}, "run_times": {"this_property": ["r²SCAN+SOC single point with band energies, 7 runs (8 atoms, 128 k-points): from 12 s (bands at 3 k-points) to 34 s (bands at 39 k-points) on 16 vCPUs, summing to 2.9 min.", "Gaussian-process model of a hybrid's correction to the bands, 3 runs: 2 to 3 s each on 4 vCPUs (AMD EPYC), summing to 7 s.", "HSE06+SOC single point with band energies, 6 runs (8 atoms, 3×3×3 k-mesh, light settings): from 1.7 min (bands at 16 k-points) to 35 min (bands at 184 k-points) on 16 vCPUs, summing to 74 min.", "BoltzTraP2, band interpolation and Boltzmann transport, 2 runs (8 atoms, 10 bands): 32 s (362 irreducible k-points) and 37 s (390 irreducible k-points) on 4 vCPUs (Intel Xeon).", "BoltzTraP2, band interpolation and search for valleys (8 atoms, 10 bands, 362 irreducible k-points): 18 s on 4 vCPUs (Intel Xeon).", "Together these used 21 vCPU-hours."]}}